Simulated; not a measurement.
{"formula": "Rb2TiSe3", "space_group": "Cmcm", "property": "electric field gradients and quadrupole couplings", "method": {"name": "r²SCAN+rVV10", "program": "dft", "known_error": "In our tests on 74 crystals, 83 quadrupole couplings of various elements lay typically 10% from the measured ones, and within 25% four times in five, though small ones can be far off."}, "notes": ["The gradients are for atoms at rest. Vzz is the tensor's principal value of largest size. A coupling is the size of eQVzz/h, for the isotope's tabulated quadrupole moment Q (Stone, IAEA, INDC(NDS)-0833, 2021). A site's number counts its element's sites in the structure's order."], "caution": "Some of these results are doubtful; see the notes after them.", "values": {"sites": {"Rb": {"Vzz_1e21_V_per_m2": 3.56, "asymmetry": 0.87, "isotope": "87Rb", "quadrupole_coupling_size_MHz": 11.5, "highest_NQR_line_MHz": 6.43}, "Ti": {"Vzz_1e21_V_per_m2": -1.29, "asymmetry": 0.52, "Vzz_axis": "along a", "isotope": "49Ti", "quadrupole_coupling_size_MHz": 7.71, "highest_NQR_line_MHz": 1.61}, "Se1": {"Vzz_1e21_V_per_m2": -1.64, "asymmetry": 0.97}, "Se2": {"Vzz_1e21_V_per_m2": -6.04, "asymmetry": 0.69}}}, "structure": {"cell": {"a": 12.277, "b": 9.053, "c": 6.788}, "sites": [["Rb", "8g", 0.1535, 0.1671, 0.25], ["Ti", "4c", 0, 0.5827, 0.25], ["Se", "4c", 0, 0.8419, 0.25], ["Se", "8e", 0.3608, 0, 0]], "relaxed_in": "r²SCAN+rVV10", "starting_structure": "a calculated one from the Alexandria database"}, "ground_state": {"method": "r²SCAN+rVV10", "program": "dft", "energy_above_hull_meV_per_atom": 0, "magnetic_order": "none"}, "notes_on_the_results": {"notes": ["Where the asymmetry is near 1, Vzz's sign and axis say little.", "The remaining notes are on the crystal's structure and ground state.", "The crystal's relaxation began in space group C2/c with 12 atoms in the primitive cell, and ended within 0.03 Å of the higher symmetry of space group Cmcm.", "At its size, the gap in r²SCAN+rVV10 is typically 20 to 40% too narrow, by our tests, and can be under half the real one."]}, "run_times": {"this_property": ["r²SCAN+rVV10 single point with electric field gradients (12 atoms, 105 k-points): 8 s on 16 vCPUs (AMD EPYC)."]}}